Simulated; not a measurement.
{"formula": "Ca4HfN4", "space_group": "P-1", "property": "surface energy and band edges", "of": {"face": "(1 3 3)", "termination": "CaN (out of Ca4HfN4), with Ca3HfN3 (out of Ca4HfN4) at 1.72 Å and Ca4HfN4 at 3.44 Å beneath it as cut"}, "method": {"name": "r²SCAN on a slab", "program": "dft"}, "notes": ["The cut isn't flat, but goes round some atoms.", "The cut breaks 17.2 Ca–N (2.37 to 2.52 Å) bonds per nm², for the two new faces together.", "The slab is bare and stoichiometric. A learned potential (PET-OMat) chose its cut and starting positions, from which r²SCAN relaxed it, with its middle held.", "The values leave out spin–orbit coupling.", "The remaining notes are on the crystal's structure and ground state.", "The gap in r²SCAN is typically 20 to 30% too narrow, by our tests."], "caution": "Some of these results are doubtful; see the notes after them.", "values": {"surface_energy_J_per_m2": null, "ionisation_energy_eV": null, "electron_affinity_eV": null}, "structure": {"cell": {"a": 6.095, "b": 6.099, "c": 9.253, "alpha": 84.8, "beta": 70.78, "gamma": 68.45}, "sites": [["Ca", "2i", 0.0407, 0.2462, 0.4032], ["Ca", "2i", 0.2639, 0.2444, 0.9924], ["Ca", "2i", 0.3099, 0.7311, 0.8075], ["Ca", "2i", 0.4505, 0.2635, 0.5738], ["Hf", "2i", 0.1062, 0.7192, 0.2367], ["N", "2i", 0.0741, 0.4878, 0.802], ["N", "2i", 0.1848, 0.0155, 0.6159], ["N", "2i", 0.3029, 0.5141, 0.3779], ["N", "2i", 0.3061, 0.8459, 0.0477]], "relaxed_in": "r²SCAN", "starting_structure": "a calculated one from the Materials Project", "slab": {"atoms": 162, "thickness_A": 15.6, "surface_cell": {"a": 10.61, "b": 17.02, "gamma": 75.0}}}, "ground_state": {"method": "r²SCAN", "program": "dft", "energy_above_hull_meV_per_atom": 0, "magnetic_order": "none"}, "notes_on_the_results": {"notes": ["More than 3.5 Å below the face, neighbouring atoms move 0.7 Å against each other as the slab relaxes, so it may no longer be a piece of this crystal. So its figures are unreliable, and none is given as a value."], "on_the_method": {"known_error": "None applies, since it gives no value."}}, "run_times": {"this_property": ["The learned potential PET-OMat, first guess at the structure, which DFT may not use (18 atoms): 11 s on 4 vCPUs (AMD EPYC).", "The learned potential PET-OMat, screening and relaxations of candidate slabs, 3 runs (at most 128 atoms): from 70 s (1 face) to 10 min (19 faces) on 16 vCPUs, summing to 13 min.", "r²SCAN relaxation in a fixed cell (54 atoms, 6 k-points, cell with vacuum, 6 steps): 4 s on one H100 GPU.", "r²SCAN relaxation in a fixed cell, 9 runs (cell with vacuum): from 66 s (90 atoms, 6 k-points, 5 steps) to 12 min (162 atoms, 12 k-points, 6 steps) on 16 vCPUs (Intel Xeon), summing to 46 min.", "r²SCAN single point, 2 runs: 33 s (18 atoms, 40 k-points) and 47 s (54 atoms, 8 k-points, cell with vacuum) on 4 vCPUs.", "r²SCAN single point, 13 runs: from 14 s (18 atoms, 120 k-points) to 12 min (162 atoms, 24 k-points, cell with vacuum) on 16 vCPUs (Intel Xeon), summing to 55 min.", "r²SCAN single point with band energies, 4 runs (cell with vacuum): from 2.1 min (90 atoms, 8 k-points, bands at 17 k-points) to 24 min (162 atoms, 24 k-points, bands at 14 k-points) on 16 vCPUs (Intel Xeon), summing to 49 min.", "r²SCAN single point with band energies, 2 runs (18 atoms, bands at 1 k-point): 13 s (24 k-points) and 38 s (40 k-points) on 4 vCPUs (Intel Xeon).", "HSE06 single point with band energies (18 atoms, 40 k-points, bands at 1 k-point): 31 s on 16 vCPUs (Intel Xeon).", "HSE06 single point, 3 runs (cell with vacuum): from 1.7 min (54 atoms, 4 k-points) to 20 min (108 atoms, 4 k-points) on 16 vCPUs (Intel Xeon), summing to 29 min.", "Together these used 51 vCPU-hours and 4 s of an H100.", "These runs were for 4 cuts of its faces together."]}}